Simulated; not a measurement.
{"formula": "Sr6SnO8", "space_group": "Fm-3m", "property": "point defect", "of": {"defect": "La on Sr's site"}, "method": {"name": "HSE06 supercell at one k-point, with the atoms held where r²SCAN left them after a search in PBEsol, and corrected for its size", "program": "VASP 6.6.1, with our DFT code for the band gap and the permittivities, and pydefect 0.10.1 for the correction"}, "notes": ["Charges from +1 to −1 were calculated, in a supercell of 60 atoms whose images lie 10.1 Å apart. There, at one mean-value k-point, away from Γ, VASP relaxed eleven defect structures with PBEsol, and then, with r²SCAN, the best at each charge that the defect held. A relaxation stops, often at its first step in the second functional, once it is predicted to gain under 4 meV more in the first or 8 meV in the second, and that gain is counted. One that runs out of steps may have up to 50 meV left. The size correction (after Kumagai and Oba) uses a static permittivity of 12.1.", "Only the nearest neighbours are listed, so longer bonds may be left out.", "The remaining notes are on the crystal's structure and ground state.", "The gap in r²SCAN is typically 20 to 30% too narrow, by our tests."], "caution": "Some of these results are doubtful; see the notes after them.", "values": {"host_band_gap_eV": 3.97, "stable_charges": [1, 0], "further_charges_may_be_stable": true, "transition_levels": [{"charges": "+1/0", "above_valence_band_eV": 3.93, "below_conduction_band_eV": 0.04, "kind": "shallow donor"}]}, "structure": {"cell": {"a": 10.135}, "sites": [["Sr", "24d", 0, 0.25, 0.25], ["Sn", "4a", 0, 0, 0], ["O", "8c", 0.25, 0.25, 0.25], ["O", "24e", 0.2105, 0, 0]], "relaxed_in": "r²SCAN", "starting_structure": "a calculated one, made by putting other elements into a structure from the Materials Project or the Crystallography Open Database and relaxing it with the learned potential PET-OMat"}, "ground_state": {"method": "r²SCAN", "program": "our DFT code", "energy_above_hull_meV_per_atom": 31, "magnetic_order": "none"}, "notes_on_the_results": {"notes": ["VASP then ran HSE06 on three of the defect's structures and on the perfect cell, with the atoms held. Those are the states that were stable in r²SCAN or might become so, with any other spin that lay lowest in PBEsol but that neither of the two could hold, and the hybrid hasn't tested any other charge. The valence-band top is the perfect cell's highest level, moved by r²SCAN's step from its k-point to the true top, and the gap of 4.0 eV is HSE06's by our DFT code. These values leave out spin–orbit coupling, which hardly changes the ground state's gap.", "As the Fermi level rises through the gap, the defect's charge goes from +1 to 0. (+1/0) is shallow: no deeper state of its electron was found, and a hydrogen-like model with a calculated band mass of 0.4 free-electron masses binds it by roughly 0.037 eV. No negative state was found to be stable in the gap (but no starting structure put a second electron into the first one's distortion).", "Counting from the valence-band top, the study from r²SCAN's energies, in the same gap, has (+1/0) at 3.92 eV. That study's energy at a charge of 0 isn't plain r²SCAN's, whose self-interaction tends to spread a carrier. The trapped electron's energy is taken from its orbital, as calculated in the same structure without that carrier. Not all of that study's levels are settled.", "At a charge of +1, it has 6 O at 2.43 to 2.48 Å, where Sr had 6 O at 2.53 to 2.57 Å.", "Where La has a partly filled d or f shell, its levels are less sure, since its structures and spins come from semilocal functionals, and a hybrid too can misplace such a shell. At a charge of −1 the extra electrons spread widely from each of the search's usual starting structures that settled in PBEsol, whose conduction band lies too low. So four distorted starting structures were relaxed again at a k-point where that band lies 0.94 eV higher. The lowest structure that kept those electrons localised was relaxed in r²SCAN at the usual k-point, and kept them there too.", "A shallow level's depth isn't the hybrid's own, since the model takes its mass and permittivity from the study in r²SCAN. HSE06 often makes so wide a gap too narrow, by a few tenths of an eV or, in the widest, by over 2 eV, so levels may lie further from one edge or both than is given, and one just inside the true gap may be missed."], "on_the_method": {"known_error": "Twenty donors' levels were 0.13 eV from measured ones on average, but the eight deeper than 0.1 eV were 0.3 off and the worst 1.2."}}, "run_times": {"this_property": ["Our DFT code, r²SCAN single point (15 atoms, 4×4×4 k-mesh): 11 s on 4 vCPUs (Intel Xeon 6975P-C).", "Our DFT code, HSE06 single point (15 atoms, 4×4×4 k-mesh): 19 s on 16 vCPUs (Intel Xeon 6975P-C).", "Our DFT code, r²SCAN single point with band energies (15 atoms, 4×4×4 k-mesh, bands at 4 k-points): 7 s on 4 vCPUs (Intel Xeon Platinum 8488C).", "Our DFT code, r²SCAN DFPT Γ-point phonons, permittivity and Born charges with their ground state (15 atoms, 4×4×4 k-mesh, further k-points of its own for the field's response): 35 s on 16 vCPUs (AMD EPYC).", "pydefect, finite-size charge corrections, 17 runs: 2 to 4 s each on 4 vCPUs, summing to 49 s.", "Its runs, timed or not, include those on the perfect crystal, and the semilocal search for the defect's structures."]}}